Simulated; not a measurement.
{"formula": "Ta3VCr8", "space_group": "P3m1", "property": "optical response and colour of a metal", "method": {"name": "r²SCAN", "program": "dft", "known_error": "In our tests on 21 metals, its reflectance near 633 nm missed the measured one by 4 percentage points in the median, but by 19 to 28 in copper, TiN and AuAl₂, and in an earlier test by 38 in VN."}, "notes": ["The spectrum is that of independent particles, without local fields or spin–orbit coupling. The free electrons' damping isn't calculated, but taken as 0.1 eV. The transitions between bands are smeared by 0.1 eV, and their lifetimes, which would smooth peaks and dips, are left out.", "A reflectance is a flat surface's at normal incidence, and the colour is that of its mirror reflection in daylight. They and ε are means over polarisations. The film is free-standing and has that mean ε, and the sunlight is AM1.5G. The sphere is far smaller than the wavelength, and a value for a range is a mean over photon energy.", "The lowest plasmon is taken as the first energy at which ε₁ rises through zero with an ε₂ under 2, or under 5 if that zero is sharp. The strongest peak of energy loss can lie far higher. Over 8 eV ε₁ often grazes zero, so the plasmon can be many eV wide, and another zero could have counted. Its energy hasn't been tested against measurement.", "The remaining notes are on the crystal's structure and ground state.", "r²SCAN puts the magnetic metals Cr, Fe and Co too low in energy beside many of their compounds, so one that has been made can seem unstable, most of all where that element is among its competing phases."], "values": {"unscreened_plasma_energy_of_free_electrons_eV": 3.09, "least_unscreened_plasma_energy_over_polarisations_eV": 2.99, "polarisation_of_plasmon_and_onset": "none, as they are those of the mean ε", "lowest_plasmon_eV": 10.22, "interband_onset_eV": null, "reflectance_percent": {"450 nm": 63, "550 nm": 63, "633 nm": 61, "650 nm": 61}, "permittivity_at_633_nm": {"ε1": 11, "ε2": 40}, "interband_ε2": {"0.5 eV": 84, "0.75 eV": 58, "1 eV": 38, "1.25 eV": 35, "1.5 eV": 37, "2 eV": 40, "3 eV": 26, "5 eV": 12}, "colour_CIELAB": {"L*": 83, "a*": -1, "b*": 0, "C*": 1}, "sunlight_absorbed_by_an_opaque_piece_percent": 38, "daylight_through_a_10_nm_film_percent": 10, "width_of_hyperbolic_range_eV": 0.0, "absorption_of_a_small_sphere_in_water_um2_per_um3": {"400 to 700 nm": 7.6, "700 to 1350 nm": 3.0}, "mean_interband_ε2_from_800_to_2500_nm": 49}, "structure": {"cell": {"a": 4.833, "c": 7.927}, "sites": [["Ta", "1a", 0, 0, 0], ["Ta", "1a", 0, 0, 0.3831], ["Ta", "1b", "1/3", "2/3", 0.5064], ["V", "1b", "1/3", "2/3", 0.8847], ["Cr", "1c", "2/3", "1/3", 0.4445], ["Cr", "1c", "2/3", "1/3", 0.942], ["Cr", "3d", 0.4963, 0.5037, 0.1904], ["Cr", "3d", 0.8365, 0.1635, 0.6962]], "relaxed_in": "r²SCAN", "starting_structure": "a calculated one from the Alexandria database"}, "ground_state": {"method": "r²SCAN", "program": "dft", "energy_above_hull_meV_per_atom": 149, "magnetic_order": "none"}, "notes_on_the_results": {"notes": ["The free electrons' plasma energy is 3.09 eV (3.0 across c and 3.3 along c). The mean ε₁ first rises through zero at 0.35 eV, but with an ε₂ of 96 that is too damped to count as a plasmon. The lowest zero that is sharp, or has little loss, is the plasmon at 10.22 eV.", "The mean ε₂ of the transitions between bands is already over 1 at 0.3 eV, the lowest energy that is looked at, so no onset is given. A clear window, in which it stays under 1 just above the plasmon, is looked for only where the plasmon lies under 5 eV.", "The absorption of a small sphere of it in water has no strong, clear peak between 0.5 and 5 eV, but rises to 38 μm² per μm³ by 5 eV. The sphere's plasmon needs ε₁ near −3.5 and a small ε₂.", "From 0.63 eV to 0.87 eV, ε₁ is negative for one polarisation and positive for another, and that is the widest of several such stretches. But to count as hyperbolic it has to be larger in size than ε₂ in both, and no such range is 0.05 eV wide. Within that stretch it comes nearest at 0.79 eV, where ε is −6.2 + 56i across c and 6.0 + 51i along c."]}, "run_times": {"this_property": ["r²SCAN single point with independent-particle optics (12 atoms, 450 k-points, 195 bands, k·p interpolation between the k-points): 3.9 min on 4 vCPUs (Intel Xeon)."]}}